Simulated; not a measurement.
{"formula": "YbB4", "space_group": "P4/mbm", "property": "barrier to an atom's migration", "of": {"atom": "B", "mechanism": "vacancy", "path": "the easiest that leads in all three directions"}, "method": {"name": "r²SCAN in a supercell, on paths from nudged elastic bands in the learned potential PET-OMat", "program": "The DFT code, with UPET 0.3.1 and ASE 3.30 for the paths", "known_error": ""}, "notes": ["The barrier is the least energy, above the lowest form of one isolated vacancy, at which the hops that were found join into one network in three directions. The energy to make the vacancy, its binding to other defects, and zero-point motion are left out.", "The supercell has 80 atoms and repeats every 10.0 Å, with the crystal's lattice held. The vacancy is neutral, since the crystal is a metal.", "The potential's own figures and the size corrections come from structures that the learned potential PET-OMat relaxed and DFT didn't. The potential was trained on PBE.", "Each energy has its own size correction, for the strain between the defect and its periodic copies, which the potential finds in a cell of 320 atoms.", "An element's sites are numbered in the order in which the structure lists them.", "The search follows a limited number of forms and hops, and can miss a lower path.", "Fixed settings of the search for hops, unless a run says otherwise: BFGS relaxes the defect's forms to 0.015 eV/Å or for 150 steps, whichever comes first. Each hop is first relaxed halfway along, in up to 5 of the roomiest ways past the atoms in between. Only hops that may bear on a barrier, and a few more, get a band, by one of those ways. Another way gets one only if its middle lies below that band's top, so a lower way can be missed. A band starts with 5 to 9 images between its ends, and has springs of 1 eV/Å² and the improved tangent. FIRE moves it to 0.3 eV/Å or for 25 steps, and then, with its top image climbing and looser limits for the others, to 0.04 eV/Å or for 80 steps. A band that passes a resting place is split there. A top image that hasn't settled is then moved on its own, by BFGS. A hop is given up if its ends relax to other places, if over 0.12 eV/Å is left on its top image, or if an atom jumps over 2.2 Å between images. In a larger cell BFGS relaxes each form and saddle to 0.01 eV/Å or for 110 steps, with a saddle kept from moving along its unstable mode, or along its band if none is found. It counts as lost there if its fastest atom's distance to one of its 4 nearest neighbours changes by over 0.3 Å. Any band still running 120 minutes into the search is stopped, and so is any relaxation at 180 minutes.", "Fixed settings of the denser bands in PET-OMat: up to 12 hops that still have no saddle, and may decide the easiest path or the barrier that was asked for, get such bands from two starts, and keep the lower. Those have 7 to 35 images between their ends, whatever number the run has set, and springs of 5 eV/Å². FIRE moves them whole for up to 250 steps, and only then do their top images climb, by BFGS. They are given up 220 minutes into the search, and in this potential the search's other two limits on time are 180 minutes longer than usual.", "Fixed settings of DFT's correction of a hop: it takes up to 10 quasi-Newton steps, which start from the potential's force constants and move no atom over 0.2 Å. They end once the next is predicted to change the energy by under 0.02 eV, or 0.06 after the last that is allowed, and that change is added. A saddle whose first forces reach 0.15 eV/Å (rms) is also tested by a step off it, if any step is left.", "The values leave out spin–orbit coupling.", "The remaining notes are on the crystal's structure and ground state.", "r²SCAN binds trivalent Yb too weakly, by about 0.6 eV for each Yb atom beyond its usual error, and divalent YbCl₂ by 0.4, in our tests against measurement. It also puts Yb's filled 4f levels too high, which narrows the gap of a compound of divalent Yb or closes it."], "caution": "Some of these results are doubtful; see the notes after them.", "values": {"barrier_in_all_three_directions_eV": 1.64, "hops_calculated_in_DFT": [{"between": "B3 and B2", "length_Å": 1.72, "direction": "in the ab plane", "saddle_above_the_lowest_form_eV": 1.64}], "neighbours_of_the_moving_atom": {"at_the_limiting_saddle": "1 B at 1.84 Å", "nearest_other_atom_there": "B at 2.19 Å", "nearest_B_there_had_they_not_moved": "2.03 Å", "nearest_B_when_it_is_on_its_lattice_site": "3 at 1.72 Å"}, "size_correction_in_the_barrier_eV": 0.01, "by_the_learned_potential_alone": {"barrier_in_all_three_directions_eV": 1.73, "energies_along_the_limiting_hop_without_size_correction_eV": [0.21, 0.59, 1.37, 1.73, 1.61, 1.44, 1.38], "limiting_hop_bows_by_Å": 0.0}}, "structure": {"cell": {"a": 7.084, "c": 4.006}, "sites": [["Yb", "4g", 0.1847, 0.6847, 0], ["B", "4e", 0, 0, 0.203], ["B", "4h", 0.4134, 0.9134, 0.5], ["B", "8j", 0.0372, 0.1762, 0.5]], "relaxed_in": "r²SCAN", "starting_structure": "a calculated one from the Materials Project"}, "ground_state": {"method": "r²SCAN", "program": "dft", "energy_above_hull_meV_per_atom": 0, "magnetic_order": "antiferromagnetic", "kind_of_order_is_decided_in_this_method": false}, "notes_on_the_results": {"notes": ["As the potential relaxes it, without DFT, the vacancy is lowest at B1. It is 0.21 eV higher at B3 and 1.30 eV higher at B2.", "The path also needs 2 other kinds of hop, with lower saddles, which this calculation left to the potential.", "The supercell's net moment is 0.0 μB with the vacancy at rest, and 0.0 at the saddle. Each was started from one pattern of spins, and other states of the spins or orbitals, which weren't searched, could shift the barrier.", "On the potential's vacancy and saddle, r²SCAN found forces of 0.20 eV/Å (rms). Relaxing them in r²SCAN moved atoms by up to 0.07 Å. That took 1 step for the vacancy and 1 step for the saddle.", "Of 6 candidate hops, the potential has a finished band for 4. With no correction for the cell's size, it has the limiting hop's top at 1.73 eV. The lowest hops that this calculation left to the potential are one from B1 to B1, of 1.63 Å along c, with its top at 0.67 eV; one from B1 to B3, of 1.74 Å, at 0.77 eV; one from B3 to B3, of 1.80 Å in the ab plane, at 1.77 eV. Those with no finished band include one from B2 to B2, of 1.73 Å along ⟨110⟩, whose roughly relaxed middle lies at 2.91 eV.", "The easiest path, which crosses the crystal along c, takes 0.51 eV without a size correction, by a calculation that rests partly on structures which only the potential relaxed.", "PET-OMat takes no spins as input, and learned mostly from parallel ones. PET-OMat learned Yb at one fixed valence.", "In the supercell the potential has 0.77 eV for the saddle that limits its own easiest path, and on the same structures, with no atom moved, a second potential, MACE-MPA-0, has 0.38 eV.", "The remaining notes are on the crystal's structure and ground state.", "The magnetic order is undecided, since the lowest states are too close to rank with confidence. DFT often gives a metal weak moments that the real one lacks, so this one's may not be real.", "Spin–orbit coupling takes the ground state's density of states at the Fermi level from 0.47 to 0.77 per eV per atom. So large a change may come from a sharp peak, and is then unreliable.", "Spin–orbit coupling takes the ground state's largest spin moment from 0.26 to 0.15 μB."]}, "run_times": {"this_property": ["The learned potential PET-OMat, relaxations and nudged elastic bands for a vacancy's hops, then single points of the smaller cell in MACE-MPA-0 (79 atoms, at least 4 paths, minima and saddles relaxed again with 319 atoms): 3.2 min on 16 vCPUs (AMD EPYC).", "The learned potential PET-OMat, finite-difference Hessian to precondition DFT's steps, 2 runs (79 atoms): 39 to 41 s each on 4 vCPUs.", "r²SCAN single point, 5 runs (79 atoms, 75 k-points, spin-polarised): 5.0 to 16 min each on 16 vCPUs, summing to 54 min.", "Together these used 15 vCPU-hours."]}}